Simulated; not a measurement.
{"formula": "Li4SrCaSi2O8", "space_group": "Pbcm", "property": "relaxed structure and formation energy", "method": {"name": "r²SCAN", "program": "dft", "known_error": "On oxides and halides in our tests, it missed measured formation enthalpies by 0.07 eV per atom and volumes by 1% on average. Its competing phases and elements may have used any of our builds. Put on one zero, their energies agreed within 0.13 meV per atom in nine of ten, but about one magnetic run in fifty ended in another state."}, "notes": ["A learned potential took the relaxation's first steps, and DFT finished it. No distortion of lower symmetry was looked for, except any that an order of spins or orbitals brings, so the crystal may be unstable against one.", "The hull is built from a list of measured and predicted phases of these elements, in the same method. Most of those were relaxed by a learned potential and then loosely by DFT, which in a few left the potential's cell as it was.", "A label such as Li1 counts that element's sites, in the structure's order.", "Our list of phases has no other structure of this formula, so none was compared.", "The gap in r²SCAN is typically 20 to 30% too narrow, by our tests."], "values": {"formation_energy_eV_per_atom": -2.914, "energy_above_hull_meV_per_atom": 0, "cohesive_energy_eV_per_atom": 5.55, "band_gap_eV": 5.67, "gap_is_direct": true, "least_direct_gap_eV": 5.67, "density_g_per_cm3": 3.26, "volume_Å3_per_atom": 10.81, "magnetic_order": "none", "dimensions_of_bonding": 3, "is_polar": false, "nearest_neighbours_Å": {"Si–O": 1.63, "Li–O": 1.89, "Ca–O": 2.35, "Sr–O": 2.49}, "neighbours": {"Li1": "4 O (1 at 1.92, 1 at 1.95 and 2 at 2.03 Å) [LiO₄, with angles of 97 to 128°]", "Li2": "4 O at 1.89 to 1.97 Å [LiO₄, with angles of 101 to 133°]", "Sr": "10 O at 2.49 to 2.99 Å and 4 Li (2 at 2.86 and 2 at 2.93 Å)", "Ca": "6 O (2 at 2.35, 2 at 2.37 and 2 at 2.41 Å) [CaO₆ octahedron, angles 77 to 103°]", "Si1 and Si2": "4 O at 1.63 to 1.65 Å [SiO₄ tetrahedron]", "O1 and O2": "1 Si at 1.63 to 1.65 Å, 2 Li at 1.89 to 1.95 Å and 2 Sr at 2.49 to 2.76 Å", "O3 and O4": "1 Si at 1.64 to 1.65 Å, 2 Li at 1.96 to 2.03 Å, 1 Ca at 2.37 to 2.41 Å and 1 Sr at 2.67 to 2.79 Å", "O5": "1 Si at 1.63 Å, 2 Li at 1.91 and 1.92 Å, 1 Ca at 2.35 Å and 1 Sr at 2.99 Å"}, "shortest_distances_of_other_pairs_Å": {"Li–Ca": 2.85, "Li–Si": 2.96, "Li–Li": 3.14, "Sr–Si": 3.29, "Ca–Si": 3.45}, "lowest_mixture_of_other_formulas": [{"formula": "Li2CaSiO4", "space_group": "I-42m", "share_of_atoms": 0.5, "formation_energy_eV_per_atom": -2.91, "structure_is_from": "the Materials Project"}, {"formula": "Li2SrSiO4", "space_group": "P3_121", "share_of_atoms": 0.5, "formation_energy_eV_per_atom": -2.897, "structure_is_from": "the Materials Project"}], "energy_above_that_mixture_meV_per_atom": -10}, "structure": {"cell": {"a": 4.975, "b": 9.911, "c": 14.031}, "sites": [["Li", "8e", 0.0162, 0.2236, 0.1281], ["Li", "8e", 0.458, 0.5032, 0.628], ["Sr", "4d", 0.4454, 0.7317, 0.25], ["Ca", "4a", 0, 0, 0], ["Si", "4c", 0.5173, 0.25, 0], ["Si", "4d", 0.0255, 0.4753, 0.25], ["O", "4d", 0.0791, 0.3114, 0.25], ["O", "4d", 0.2983, 0.0001, 0.25], ["O", "8e", 0.1661, 0.5448, 0.1555], ["O", "8e", 0.2894, 0.6648, 0.5733], ["O", "8e", 0.3215, 0.1506, 0.0617]], "relaxed_in": "r²SCAN", "before_relaxation": {"source": "a calculated one from the Materials Project", "space_group": "Pbcm", "cell": {"a": 4.974, "b": 9.903, "c": 14.021}, "sites": [["Li", "8e", 0.0168, 0.2228, 0.1285], ["Li", "8e", 0.4583, 0.5032, 0.6282], ["Sr", "4d", 0.4452, 0.7321, 0.25], ["Ca", "4a", 0, 0, 0], ["Si", "4c", 0.5179, 0.25, 0], ["Si", "4d", 0.0255, 0.4753, 0.25], ["O", "4d", 0.079, 0.3112, 0.25], ["O", "4d", 0.2985, 0.0001, 0.25], ["O", "8e", 0.1663, 0.5451, 0.1554], ["O", "8e", 0.2888, 0.6646, 0.5735], ["O", "8e", 0.3223, 0.1507, 0.0622]]}}, "notes_on_the_results": {"notes": ["Through its 4 O, each Li shares a face with 1 Sr, edges with 1 Sr and 1 Ca, and corners with 4 Li (Li–O–Li 110 to 130°), 1 Ca and 4 Si. Through its 10 O, Sr shares faces with 4 Li, edges with 4 Li and 4 Si, and corners with 4 Sr, 6 Ca and 2 Si. Through its 6 O, Ca shares edges with 4 Li, and corners with 4 Li, 6 Sr and 6 Si. Through its 4 O, Si1 shares edges with 2 Sr, and corners with 8 Li and 4 Ca. Through its 4 O, Si2 shares edges with 2 Sr, and corners with 8 Li, 2 Sr and 2 Ca.", "The formation energy is relative to bcc Li, fcc Sr (ferromagnetic in r²SCAN, unlike the real metal; the moments lower that metal by about 8 meV per Sr atom), fcc Ca, diamond Si and O₂ molecules.", "The relaxed crystal is itself among the listed phases, one from the Materials Project, and the Materials Project or the COD lists a sample in its space group.", "No moments survive from a start with parallel spins.", "The band gap is direct, at Γ."]}, "run_times": {"relaxation_and_ground_state": ["The learned potential PET-MAD, first guess at the structure, which DFT may not use (64 atoms): 15 s on 4 vCPUs (AMD EPYC).", "r²SCAN single point, 2 runs (64 atoms): 14 s (16 k-points, spin-polarised) and 17 s (60 k-points) on 16 vCPUs (AMD EPYC).", "r²SCAN relaxation (64 atoms, 16 k-points, 5 steps): 14 s on 16 vCPUs (AMD EPYC).", "r²SCAN single point with band energies, 2 runs (64 atoms, 16 k-points): 12 s (bands at 4 k-points) and 31 s (bands at 36 k-points) on 16 vCPUs (AMD EPYC).", "Together these used 24 vCPU-minutes."]}}